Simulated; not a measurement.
{"formula": "BaSrRhO3", "space_group": "C2/m", "property": "lattice thermal conductivity", "of": {"temperature_K": 600}, "method": {"name": "the phonons' Boltzmann equation with three-phonon, four-phonon and isotope scattering but none by electrons or spins, and wave-like tunnelling between branches, on forces from r²SCAN", "program": "The DFT code, phono3py 4.13 and FourPhonon 1.3, with our own scripts for the force constants", "known_error": "In our test on six metals, against the lattice's part in published calculations that have the electrons' scattering, three came within 15% and three were about 2 to 4 times too high, and four carbides and nitrides that we checked for their high values were 4 to 9 times too high."}, "notes": ["Ba and Sr are ordered here on sites with like surroundings, over which a real sample may mix them at random. The conductivity is the ordered model's. Scattering by disorder is left out, so the disordered alloy's may be several times lower, above all where it mixes unlike masses.", "The conductivity is a mean over directions, for the perfect lattice as it is at 0 K, whether or not that survives to this temperature.", "The force constants were fitted to the forces in 118 randomly displaced supercells, without the long-range forces of Born charges, which need a gap.", "The forces are those of the ferromagnetic state that was calculated, at 0 K. Heat that the spins carry is left out, and so is their scattering of phonons. That scattering would lower the lattice's part, above all where the spins are disordered.", "In r²SCAN the crystal has no gap, or one of under 0.1 eV. Heat that electrons carry, which is most of a good metal's, is left out, and so is their scattering of phonons. In our test, InAs, InSb and black phosphorus, whose calculated gaps are under 0.1 eV, came within 13% of their measured conductivities. Cu, TiC and θ-TaN came within 15% of the lattice's part in published calculations that have that scattering, but W was 4 times as high. Al was about 2 to 3.5 times as high as published even without it. TiN, HfN, TaC and NbC, which were checked for their high values, were 4 to 9 times as high as published lattice parts.", "The strongest bonds set the cubic forces' share, which says little of a loosely held atom.", "The carriers' medians are weighted by the heat that each mode carries, and that of the free path needn't be the product of the other two. These medians follow whichever modes still carry the heat, so more scattering can raise them.", "Branches are counted from the lowest at each wavevector.", "The phonons' mesh has 546 wavevectors, and a listed mode's share of the heat is that of all its equivalent wavevectors together. The modes nearest Γ also stand for the longer waves that the mesh misses, so their shares, and those of the lowest frequencies, depend on the mesh.", "Tunnelling between branches is in the conductivity, and is left out of the shares of the heat and of the medians.", "The heat capacity and the diffusivity too are the vibrations' alone.", "The supercells' electrons are smeared by 0.2 eV, which weakens any anomaly that comes from the Fermi surface.", "Wavevectors q are in the reciprocal axes of the conventional cell.", "The remaining notes are on the crystal's structure and ground state.", "Without a U, r²SCAN can turn an insulating oxide or halide with moments into a metal.", "r²SCAN can give a metal moments that are too large, or that the real one lacks, and can choose the wrong order."], "caution": "Some of these results are doubtful; see the notes after them.", "structure": {"cell": {"a": 13.693, "b": 3.893, "c": 7.561, "beta": 105.91}, "sites": [["Ba", "4i", 0.1446, 0, 0.0747], ["Sr", "4i", 0.1501, 0, 0.5723], ["Rh", "4i", 0.5, 0, 0.2687], ["O", "4i", 0.0002, 0, 0.7287], ["O", "4i", 0.3412, 0, 0.6558], ["O", "4i", 0.3423, 0, 0.1876]], "relaxed_in": "r²SCAN", "starting_structure": "a calculated one from the Alexandria database"}, "values": {"conductivity_W_per_m_K": 2.6, "conductivity_by_axis_W_per_m_K": {"a": 2.3, "b": 3.5, "c": 1.9}, "isotopically_pure_conductivity_W_per_m_K": 2.6, "conductivity_in_100_nm_grains_W_per_m_K": 2.1, "conductivity_by_axis_within_one_100_nm_grain_W_per_m_K": {"a": 1.7, "b": 3.0, "c": 1.5}, "frequency_below_which_heat_is_carried_in_100_nm_grains_cm-1": {"50%": 71, "90%": 237}, "percent_of_heat_by_the_lowest_three_branches_in_100_nm_grains": 57, "lattice_thermal_diffusivity_mm2_per_s": 1.0, "isochoric_heat_capacity_MJ_per_m3_K": 2.47, "heat_carriers": {"median_free_path_nm": 14, "median_speed_km_per_s": 2.6, "median_lifetime_ps": 5.1, "percent_of_heat_capacity_that_carries_half_the_heat": 0.99}, "frequency_below_which_heat_is_carried_cm-1": {"50%": 57, "90%": 206}, "percent_of_heat_by_frequency_cm-1": {"0 to 50": 41, "50 to 100": 32, "100 to 150": 11, "150 to 200": 6, "200 to 250": 4, "250 to 300": 2, "300 to 350": 1, "over 350": 4}, "percent_of_heat_by_branch": {"1": 17, "2": 28, "3": 21, "4": 3, "5": 2, "6": 3, "7 to 36": 26}, "modes_that_carry_the_most_heat": [{"branch": 2, "at": "q = (1/3, 0, 0)", "equivalent_wavevectors": 2, "frequency_cm-1": 23, "speed_km_per_s": 2.7, "lifetime_ps": 75, "percent_of_heat": 3.9}, {"branch": 2, "at": "q = (0, 1/13, 0)", "equivalent_wavevectors": 2, "frequency_cm-1": 19, "speed_km_per_s": 2.9, "lifetime_ps": 77, "percent_of_heat": 3.8}, {"branch": 3, "at": "q = (0, 0, 1/7)", "equivalent_wavevectors": 2, "frequency_cm-1": 30, "speed_km_per_s": 4.5, "lifetime_ps": 28, "percent_of_heat": 3.1}, {"branch": 3, "at": "q = (0, 1/13, 0)", "equivalent_wavevectors": 2, "frequency_cm-1": 42, "speed_km_per_s": 5.7, "lifetime_ps": 13, "percent_of_heat": 2.4}, {"branch": 3, "at": "q = (1/3, 0, 0)", "equivalent_wavevectors": 2, "frequency_cm-1": 47, "speed_km_per_s": 5.2, "lifetime_ps": 11, "percent_of_heat": 2.2}, {"branch": 2, "at": "q = (0, 1/13, 1/7)", "equivalent_wavevectors": 4, "frequency_cm-1": 29, "speed_km_per_s": 3.0, "lifetime_ps": 23, "percent_of_heat": 2.1}, {"branch": 3, "at": "q = (1/3, 0, −1/7)", "equivalent_wavevectors": 2, "frequency_cm-1": 45, "speed_km_per_s": 4.8, "lifetime_ps": 13, "percent_of_heat": 2.1}, {"branch": 3, "at": "q = (1/3, 1/13, 0)", "equivalent_wavevectors": 4, "frequency_cm-1": 57, "speed_km_per_s": 4.8, "lifetime_ps": 7.9, "percent_of_heat": 2.0}], "heat_capacity_weighted_anharmonic_linewidth_percent_of_frequency": 5.2, "cubic_forces_at_classical_thermal_displacements_percent_of_harmonic": 25, "four_phonon_percent_of_heat_carrying_phonons_scattering": 11, "tunnelling_percent_of_conductivity": 11}, "ground_state": {"method": "r²SCAN", "program": "dft", "energy_above_hull_meV_per_atom": 29, "magnetic_order": "ferromagnetic", "kind_of_order_is_decided_in_this_method": false}, "notes_on_the_results": {"notes": ["The conductivity would be 16% higher without four-phonon scattering, and unchanged in the relaxation-time approximation.", "Our own correction for the longest sound waves, which phono3py's mesh samples poorly, gives 13% of the conductivity.", "The grains' walls are taken to scatter every phonon. The conductivity in grains includes 0.28 W/(m K) of tunnelling, which was calculated again with the walls' scattering added to the modes' widths. The values by axis within one grain include tunnelling.", "Tunnelling isn't calculated again for the mean values without four-phonon scattering and with one isotope of each element, but is held at 0.28 W/(m K).", "By the fitted force constants, the lowest optical mode at Γ is 77 cm⁻¹, moving the atoms mostly along b, with 96% of its kinetic energy on Ba; and the lowest mode of the waves that double the cell, at q = (0, 0, 1/2), is 53 cm⁻¹, moving the atoms mostly along b, with 77% of its kinetic energy on Ba and 16% on Rh. A mode can be low because its atoms are heavy, so these shares needn't show which atom is held most loosely.", "At 600 K its phonons are strongly damped. Heat then also shifts their frequencies, which is left out, and can change the value by a third or more.", "A separate calculation of its harmonic spectrum, by frozen waves, found no imaginary mode at its own wavevectors.", "The remaining notes are on the crystal's structure and ground state.", "The magnetic order is undecided, since the lowest states are too close to rank with confidence.", "The ground state leaves out spin–orbit coupling, which is strong on Rh, and can change or remove the moments, and with them the order and any gap."]}, "run_times": {"this_property": ["Drawing of randomly displaced supercells: 1 s on 4 vCPUs (AMD EPYC).", "r²SCAN single point, 122 runs (spin-polarised): from 24 s (48 atoms, 18 k-points) to 3.3 min (48 atoms, 36 k-points) on 16 vCPUs, summing to 1.8 h.", "phono3py and FourPhonon, phonon Boltzmann transport with three-phonon scattering and randomly sampled four-phonon processes, after a fit of force constants to given forces (12 atoms, 546 three-phonon q-points): 3.6 min on 16 vCPUs (Intel Xeon).", "Together these used 30 vCPU-hours."]}}